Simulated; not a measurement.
{"formula": "RhIrO4", "space_group": "Cmmm", "property": "plasma frequency and Fermi velocity", "method": {"name": "r²SCAN", "program": "The DFT code and BoltzTraP2 26.3.1", "known_error": "In our tests on 28 metals, its plasma frequencies missed the measured ones by 13% in the median and were mostly too high, most of all in the magnets Fe and FeSn, at 1.7 and 2.6 times the measured."}, "notes": ["BoltzTraP2 interpolated the bands from 704 irreducible k-points. The sums over the Fermi surface are at 300 K, without spin–orbit coupling. The plasma frequency is Drude's, unscreened. All electrons are taken to have one mean free path λ, which isn't calculated. Correlations that make electrons heavier are left out.", "These are the figures of the magnetic order that is given, and can change much with that order.", "The remaining notes are on the crystal's structure and ground state.", "Without a U, r²SCAN can turn an insulating oxide or halide with moments into a metal.", "r²SCAN can give a metal moments that are too large, or that the real one lacks, and can choose the wrong order."], "structure": {"cell": {"a": 6.321, "b": 6.378, "c": 3.128}, "sites": [["Rh", "2a", 0, 0, 0], ["Ir", "2c", 0.5, 0, 0.5], ["O", "4h", 0.1957, 0, 0.5], ["O", "4i", 0, 0.31, 0]], "relaxed_in": "r²SCAN", "starting_structure": "a calculated one from the Open Quantum Materials Database"}, "values": {"plasma_frequency_eV": 2.92, "rms_fermi_velocity_1e5_m_per_s": 2.95, "resistivity_times_mean_free_path_1e-16_ohm_m2": 17.9, "lowest_plasma_frequency_eV": 2.84, "highest_plasma_frequency_eV": 2.99, "resistivity_times_mean_free_path_along_best_axis_1e-16_ohm_m2": 16.5, "resistivity_times_mean_free_path_along_worst_axis_1e-16_ohm_m2": 18.9}, "ground_state": {"method": "r²SCAN", "program": "dft", "energy_above_hull_meV_per_atom": 0, "magnetic_order": "antiferromagnetic"}, "notes_on_the_results": {"notes": ["The plasma frequency is 2.99 eV along a, 2.94 along b and 2.84 along c, with a root mean square of 2.92. On their own k-mesh, these sums have 0.39 states per eV and atom at the Fermi level.", "The resistivity times λ is 16.5 × 10⁻¹⁶ Ω m² along a, 18.3 along c and 18.9 along b, with a harmonic mean of 17.9.", "The remaining notes are on the crystal's structure and ground state.", "Spin–orbit coupling takes the ground state's largest spin moment from 0.19 to 0.13 μB."]}, "run_times": {"this_property": ["r²SCAN single point with band energies, 5 runs (12 atoms, 720 k-points, spin-polarised): from 19 s (bands at 111 k-points) to 28 s (bands at 704 k-points) on 16 vCPUs (AMD EPYC), summing to 1.9 min.", "BoltzTraP2, band interpolation and Boltzmann transport, 3 runs (12 atoms, 8 bands): from 6 s (111 irreducible k-points) to 7 s (704 irreducible k-points) on 4 vCPUs (AMD EPYC), summing to 19 s.", "Together these used 31 vCPU-minutes."]}}